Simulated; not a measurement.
{"formula": "YSe2Cl2", "space_group": "C2/m", "property": "orbital make-up of the electronic states", "method": {"name": "r²SCAN+rVV10, with Löwdin's projections of the states", "program": "our DFT code", "known_error": "In our tests on 61 crystals, our DFT code and VASP agreed within 0.05 eV on a centre and 1 point on a share nine times in ten, but another choice of orbitals often changes a share by 10 to 60% of itself, and typically moves a centre by 0.1 eV, or by 0.3 for an early metal's d and 0.7 for a metal's p."}, "notes": ["Our DFT code projects the states on free atoms' orbitals, made orthogonal by Löwdin's method, and our own script averages over energy, so counts and shares are approximate.", "A shell's centre is the mean energy of the middle 80% of its filled states, over all its element's atoms, and its marks are the means around their 10% and 90% points. Its count includes its share of the bonds, so a formally empty shell has one too.", "Energies are from the valence-band top, and states are counted down to −17 eV. A shell may have gaps between its marks, so its centre is a mean and needn't be a level. Weight in a distant band can pull a mark far out, and the centre too.", "The shares of the highest filled and the lowest empty state are means over any states that are degenerate with them. Those within 0.3 eV can differ, since a flatter band nearby can outweigh that state.", "The rest of the states lies in shells that aren't named, such as most elements' outer s, or in no orbital, as between the atoms. Most metals' empty p shells aren't projected on, so their neighbours' counts and shares take in part of that weight.", "The d shell of Y is wide enough to take in part of the neighbours' states, so its weight in the filled states can be too high.", "These states are calculated without spin–orbit coupling, which would split Se 4p."], "caution": "The crystal's structure or ground state is in some doubt; see the notes after the results.", "structure": {"cell": {"a": 6.908, "b": 13.65, "c": 6.754, "beta": 110.45}, "sites": [["Y", "4g", 0, 0.1704, 0], ["Se", "4i", 0.1087, 0, 0.3003], ["Se", "4i", 0.2912, 0, 0.0793], ["Cl", "8j", 0.2063, 0.2228, 0.7421]], "relaxed_in": "r²SCAN+rVV10", "starting_structure": "a calculated one from the Open Quantum Materials Database"}, "values": {"filled_shells": {"Y 4d": {"electrons_per_atom": 1.7, "centre_eV": null, "lower_mark_eV": null, "upper_mark_eV": -0.9}, "Se 4p": {"electrons_per_atom": 4.2, "centre_eV": -2.62, "lower_mark_eV": null, "upper_mark_eV": -0.5}, "Cl 3p": {"electrons_per_atom": 5.4, "centre_eV": -2.75, "lower_mark_eV": -3.8, "upper_mark_eV": -1.8}}, "shares_within_0.3_eV_of_the_valence_band_top_percent": {"Se 4p": 81, "Y 4d": 11, "Cl 3p": 7, "the rest": 1}, "shares_within_0.3_eV_of_the_conduction_band_bottom_percent": {"Se 4p": 93, "Y 4d": 3, "Cl 3p": 1, "the rest": 3}, "shares_of_the_highest_filled_state_percent": {"Se 4p": 81, "Y 4d": 12, "Cl 3p": 6, "the rest": 1}, "shares_of_the_lowest_empty_state_percent": {"Se 4p": 92, "Y 4d": 3, "Cl 3p": 1, "the rest": 4}}, "ground_state": {"method": "r²SCAN+rVV10", "program": "our DFT code", "energy_above_hull_meV_per_atom": 78, "magnetic_order": "none"}, "notes_on_the_results": {"notes": ["Part of Y 4d lies far down, among the s bands, which pull its lower mark down to −14.2 eV, and can pull its centre too, which comes out at −4.16 eV, so neither is given as a value.", "Part of Se 4p lies far down, among the s bands, which pull its lower mark down to −5.4 eV, so that isn't given as a value.", "The remaining notes are on the crystal's structure and ground state.", "At its size, the gap in r²SCAN+rVV10 is typically 20 to 40% too narrow, by our tests, and can be under half the real one."]}, "run_times": {"this_property": ["Our DFT code, r²SCAN+rVV10 single point with density of states (10 atoms, 100 k-points, 900-point k-mesh for the density of states): 43 s on 16 vCPUs (Intel Xeon)."]}}